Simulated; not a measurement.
{"formula": "C17H11Cl2N3Zn", "space_group": "P-1", "property": "spin–orbit splittings at the band edges", "method": {"name": "r²SCAN with spin–orbit coupling", "program": "dft", "known_error": "In our tests on 11 semiconductors with no atom heavier than tellurium, r²SCAN's split-off energies were typically 5% under the measured ones (in Carrier and Wei, arXiv:cond-mat/0403409), while its gaps are usually too narrow, and its spin splittings have had only one test against measurement (Sakano et al., arXiv:1205.3005)."}, "notes": ["The bands, and so the gap, were made self-consistent with spin–orbit coupling, with no atom moved.", "The crystal has an inversion, which with time reversal keeps every level twofold, so no band's spins are split.", "Coordinates of k are in the reciprocal axes of the conventional cell."], "caution": "The crystal's structure or ground state is in some doubt; see the notes after the results.", "structure": {"cell": {"a": 7.911, "b": 8.242, "c": 12.808, "alpha": 74, "beta": 80.71, "gamma": 67.87}, "sites": [["Zn", "2i", 0.0844, 0.0204, 0.1628], ["C", "2i", 0.0513, 0.6585, 0.7596], ["C", "2i", 0.0738, 0.376, 0.1455], ["C", "2i", 0.1114, 0.5346, 0.1129], ["C", "2i", 0.1165, 0.0586, 0.5881], ["C", "2i", 0.1364, 0.8784, 0.6295], ["C", "2i", 0.1767, 0.5199, 0.7109], ["C", "2i", 0.2105, 0.2862, 0.4479], ["C", "2i", 0.2188, 0.106, 0.4937], ["C", "2i", 0.2421, 0.5509, 0.0281], ["C", "2i", 0.2614, 0.7473, 0.5733], ["C", "2i", 0.282, 0.5636, 0.6197], ["C", "2i", 0.2868, 0.2537, 0.0153], ["C", "2i", 0.3142, 0.327, 0.3555], ["C", "2i", 0.3325, 0.408, 0.9791], ["C", "2i", 0.3397, 0.9651, 0.4419], ["C", "2i", 0.431, 0.1892, 0.3035], ["C", "2i", 0.4441, 0.0136, 0.3452], ["N", "2i", 0.0369, 0.8291, 0.7216], ["N", "2i", 0.1594, 0.239, 0.0956], ["N", "2i", 0.3592, 0.7909, 0.4819], ["H", "2i", 0.022, 0.1599, 0.6294], ["H", "2i", 0.0424, 0.6442, 0.1528], ["H", "2i", 0.1227, 0.3898, 0.4893], ["H", "2i", 0.191, 0.3805, 0.7476], ["H", "2i", 0.271, 0.6751, 0.0015], ["H", "2i", 0.3092, 0.4647, 0.3215], ["H", "2i", 0.3511, 0.14, 0.978], ["H", "2i", 0.3832, 0.4606, 0.582], ["H", "2i", 0.4364, 0.4127, 0.9133], ["H", "2i", 0.4666, 0.0919, 0.694], ["H", "2i", 0.513, 0.2228, 0.23], ["Cl", "2i", 0.1637, 0.011, 0.879], ["Cl", "2i", 0.3232, 0.7737, 0.2052]], "relaxed_in": "r²SCAN+rVV10", "starting_structure": "a measured one from the Crystallography Open Database"}, "values": {"r²SCAN_gap_without_the_coupling_eV": 1.73, "r²SCAN_gap_with_the_coupling_eV": 1.73, "valence_top_at": "zone-boundary point k = (0.5, 0.5, 0.5)", "conduction_bottom_at": "near k = (0.25, 0.48, 0.5)", "valence_spin_splitting_meV": 0, "valence_spin_splitting_coefficient_α_eV_Å": 0, "conduction_spin_splitting_meV": 0, "conduction_spin_splitting_coefficient_α_eV_Å": 0}, "ground_state": {"method": "r²SCAN+rVV10", "program": "dft", "energy_above_hull_meV_per_atom": 208, "magnetic_order": "none"}, "notes_on_the_results": {"notes": ["Without the coupling, neither edge is a threefold level that lies clear of the other bands, so no split-off energy is given.", "The remaining notes are on the crystal's structure and ground state.", "In our tests on crystals of molecules, so narrow a gap in r²SCAN+rVV10 was typically 25 to 40% narrower than HSE06's, which may itself be too narrow."]}, "run_times": {"this_property": ["r²SCAN single point, 2 runs (68 atoms): 24 s (18 k-points) and 35 s (60 k-points) on 16 vCPUs (Intel Xeon).", "r²SCAN single point with band energies, 3 runs (68 atoms, 18 k-points): from 37 s (bands at 15 k-points) to 58 s (bands at 96 k-points) on 16 vCPUs (Intel Xeon), summing to 2.3 min.", "r²SCAN+SOC single point with band energies (68 atoms, 18 k-points, with a search for the band edges over many further k-points): 47 s on 16 vCPUs (Intel Xeon).", "Together these used 65 vCPU-minutes."]}}